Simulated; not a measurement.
{"formula": "Sc6Au5Ga", "space_group": "Cmmm", "property": "Bader charges", "method": {"name": "r²SCAN, with Bader's analysis of the density", "program": "our DFT code", "known_error": "In our tests on over 100 crystals, our DFT code's and VASP's mean charges of an element differed by 0.01 e in the median, and by about 0.3 e at most, in perchlorates, where our DFT code's match a calculation with all the electrons."}, "notes": ["Sites are numbered by element in the order of the structure's list, and are given only where an element's atoms differ by 0.05 e or more.", "A Bader charge is not an oxidation state: in a salt it's usually smaller, and in an alloy it also counts how the atoms share the space.", "Our own script averages the atoms' charges, and gives any maximum of the density on a bond between two like atoms of a non-metal or metalloid to those atoms.", "Electrons between the atoms, as in an electride, count as an atom's unless the density has a maximum there.", "The values leave out spin–orbit coupling."], "structure": {"cell": {"a": 4.75, "b": 14.376, "c": 6.792}, "sites": [["Sc", "4k", 0, 0, 0.2431], ["Sc", "8n", 0, 0.3327, 0.2529], ["Au", "2b", 0.5, 0, 0], ["Au", "4i", 0, 0.1725, 0], ["Au", "4j", 0, 0.1527, 0.5], ["Ga", "2c", 0.5, 0, 0.5]], "relaxed_in": "r²SCAN", "starting_structure": "a calculated one from the Alexandria database"}, "values": {"mean_charges_e": {"Sc": 1.62, "Au": -1.74, "Ga": -1.05}, "charges_of_unlike_sites_e": {"Au1": -1.74, "Au2": -1.65, "Au3": -1.83}, "mean_basin_volumes_Å3": {"Sc": 11.2, "Au": 28.3, "Ga": 23.2}}, "ground_state": {"method": "r²SCAN", "program": "our DFT code", "energy_above_hull_meV_per_atom": 4, "magnetic_order": "none"}, "run_times": {"this_property": ["Our DFT code, r²SCAN single point with Bader charges (12 atoms, 384 k-points): 10 s on 16 vCPUs (AMD EPYC)."]}}